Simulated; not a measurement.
{"formula": "LaPO4", "space_group": "P2_1/c", "property": "relaxed structure and ground state", "method": {"name": "LDA", "program": "dft", "in_general": "The crystal is relaxed with density functional theory in a plane-wave PAW code, using LDA, the local density approximation, with spin. DFT starts from a learned potential's guess (PET-MAD or PET-OMat) where that lies near the starting structure, and from the starting structure too where the guess goes far. A few collinear magnetic orders are tried wherever a moment survives, and the relaxation keeps the starting symmetry unless such an order lowers it. All this is at 0 K, for perfectly ordered crystals, without zero-point energy, spin–orbit coupling, a Hubbard U or long-range dispersion forces.", "caveats": ["Its PAW files were made for PBE, and in tests two programs' LDA formation energies typically differed by 0.01 eV per atom, and by 0.02 in oxides."]}, "values": {"volume_Å3_per_atom": 12.26, "density_g_per_cm3": 5.28, "formation_energy_eV_per_atom": -3.386, "band_gap_eV": 4.95, "least_direct_gap_eV": 4.96, "magnetic_order": "none"}, "structure": {"cell": {"a": 6.414, "b": 6.988, "c": 8.173, "beta": 126.57}, "sites": [["La", "4e", 0.178, 0.1598, 0.2807], ["P", "4e", 0.3092, 0.6647, 0.1954], ["O", "4e", 0.1145, 0.6671, 0.6187], ["O", "4e", 0.1965, 0.506, 0.2515], ["O", "4e", 0.3297, 0.6094, 0.0233], ["O", "4e", 0.4129, 0.2167, 0.1268]], "relaxed_in": "LDA", "starting_structure": "a measured one from the Crystallography Open Database", "before_relaxation": {"space_group": "P2_1/c", "cell": {"a": 6.503, "b": 7.071, "c": 8.28, "beta": 126.59}, "sites": [["La", "4e", 0.1809, 0.1603, 0.2815], ["P", "4e", 0.3074, 0.6639, 0.1953], ["O", "4e", 0.1165, 0.6685, 0.6201], ["O", "4e", 0.1974, 0.5077, 0.2497], ["O", "4e", 0.327, 0.6071, 0.0252], ["O", "4e", 0.4176, 0.2168, 0.1277]]}}, "measured": ["Measured at an unlisted temperature: a = 6.503 Å, b = 7.071 Å, c = 8.280 Å and β = 126.59° (Ni et al., American Mineralogist 80, 21, 1995; COD 9001647). The relaxed volume is 3.8% smaller. In the measured cell, the relaxed fractional coordinates put every atom within 0.04 Å of its measured place."], "notes_on_the_results": {"notes": ["Relaxed LaPO₄: space group P2_1/c, 24 atoms in the primitive cell, 12.26 Å³ per atom, 5.28 g/cm³", "Neighbours: La has 9 O at 2.44 to 2.74 Å [1 more O at 3.12 Å]. P has 4 O (2 at 1.53, 1 at 1.54 and 1 at 1.55 Å). O1 has 1 P at 1.55 Å and 3 La (1 at 2.55, 1 at 2.62 and 1 at 2.74 Å). O2 has 1 P at 1.53 Å and 2 La at 2.44 and 2.50 Å. O3 has 1 P at 1.54 Å and 2 La at 2.47 and 2.58 Å. O4 has 1 P at 1.53 Å and 2 La at 2.44 and 2.50 Å.", "Formation energy: −3.386 eV per atom, from double hcp La (space group P6_3/mmc), black P (space group Cmce; measured enthalpies start from red P or else from white P, which lies higher) and O₂ molecules.", "Magnetism: no moments survive from a start with parallel spins.", "Band gap (LDA): 4.95 eV, indirect, from the zone-boundary point k = (0.5, 0, 0) to a point near k = (0.34, 0, −0.36). The least direct gap is 4.96 eV, at the zone-boundary point k = (0.5, 0, 0). Here k is in the reciprocal axes of the conventional cell."]}, "run_times": {"this_calculation": ["LDA single point, 2 runs (24 atoms): 18 s (126 k-points) and 19 s (36 k-points, spin-polarised) on 4 vCPUs (Intel Xeon).", "LDA relaxation (24 atoms, 36 k-points, 8 steps): 21 s on 16 vCPUs (Intel Xeon).", "LDA single point with band energies (24 atoms, 36 k-points, bands at 100 k-points): 19 s on 16 vCPUs (Intel Xeon).", "LDA single point with band energies (24 atoms, 36 k-points, bands at 16 k-points): 13 s on 4 vCPUs (Intel Xeon).", "Together these used 14 vCPU-minutes."]}}